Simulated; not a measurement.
{"formula": "Ca4Ga2Ge5", "space_group": "P2/m", "property": "orbital make-up of the electronic states", "method": {"name": "r²SCAN, with Löwdin's projections of the states", "program": "our DFT code", "known_error": "In our tests on 61 crystals, our DFT code and VASP agreed within 0.05 eV on a centre and 1 point on a share nine times in ten, but another choice of orbitals often changes a share by 10 to 60% of itself, and typically moves a centre by 0.1 eV, or by 0.3 for an early metal's d and 0.7 for a metal's p."}, "notes": ["Our DFT code projects the states on free atoms' orbitals, made orthogonal by Löwdin's method, and our own script averages over energy, so counts and shares are approximate.", "A shell's centre is the mean energy of the middle 80% of its filled states, over all its element's atoms, and its marks are the means around their 10% and 90% points. Its count includes its share of the bonds, so a formally empty shell has one too.", "Energies are from the Fermi level, and states are counted down to −17 eV. A shell may have gaps between its marks, so its centre is a mean and needn't be a level. Weight in a distant band can pull a mark far out, and the centre too.", "Densities of states are of both spins, and are converged to about 5%, except beside narrow peaks and in dips. Those at the Fermi level are averaged over about 0.1 eV, so beside a steep edge they take in its tail.", "The rest of the states lies in shells that aren't named, such as most elements' outer s, or in no orbital, as between the atoms. Most metals' empty p shells aren't projected on, so their neighbours' counts and shares take in part of that weight.", "The empty d shell of Ca is projected on for the shares, and not for the counts.", "The d shell of Ca is wide enough to take in part of the neighbours' states, so its weight at the Fermi level can be too high."], "structure": {"cell": {"a": 7.108, "b": 4.426, "c": 8.056, "beta": 92.44}, "sites": [["Ca", "2m", 0.2292, 0, 0.3612], ["Ca", "2m", 0.2677, 0, 0.8703], ["Ga", "2n", 0.4194, 0.5, 0.6257], ["Ge", "1b", 0, 0.5, 0], ["Ge", "2n", 0.0772, 0.5, 0.6481], ["Ge", "2n", 0.3883, 0.5, 0.1148]], "relaxed_in": "r²SCAN", "starting_structure": "a calculated one from the Alexandria database"}, "values": {"filled_shells": {"Ga 4s": {"electrons_per_atom": 1.1, "centre_eV": -7.17, "lower_mark_eV": -10.3, "upper_mark_eV": -3.5}, "Ga 4p": {"electrons_per_atom": 2.6, "centre_eV": -3.11, "lower_mark_eV": -8.5, "upper_mark_eV": -0.7}, "Ge 4s": {"electrons_per_atom": 1.5, "centre_eV": -8.26, "lower_mark_eV": -10.6, "upper_mark_eV": -3.2}, "Ge 4p": {"electrons_per_atom": 3.2, "centre_eV": -2.52, "lower_mark_eV": -6.6, "upper_mark_eV": -0.7}}, "states_at_the_fermi_level_per_eV_per_atom": 0.23, "mean_states_per_eV_per_atom_in_ranges_from_the_fermi_level": {"−1.5 to 0 eV": 0.44, "−0.3 to 0 eV": 0.28, "0 to 0.3 eV": 0.23, "0 to 1.5 eV": 0.33}, "shares_at_the_fermi_level_percent": {"Ge 4p": 45, "Ca 3d": 31, "Ga 4p": 14, "Ge 4s": 6, "Ga 4s": 1, "the rest": 3}, "states_at_the_fermi_level_per_eV_per_atom_of_its_element": {"Ca 3d": 0.19, "Ga 4s": 0.01, "Ga 4p": 0.18, "Ge 4s": 0.03, "Ge 4p": 0.23}}, "ground_state": {"method": "r²SCAN", "program": "our DFT code", "energy_above_hull_meV_per_atom": 62, "magnetic_order": "none"}, "notes_on_the_results": {"notes": ["Within 1.5 eV of the Fermi level the density of states, per eV and atom and averaged over about 0.1 eV, is highest (0.66) at the lower end of that range. Within 1.5 eV of the Fermi level it is lowest (0.22) at +0.10 eV."]}, "run_times": {"this_property": ["Our DFT code, r²SCAN single point with density of states, 2 runs (11 atoms, 200 k-points, 1,200-point k-mesh for the density of states): 40 to 47 s each on 16 vCPUs (AMD EPYC).", "Of these, the runs added for the analysis of the shells (methods run: r²SCAN) used 11 vCPU-minutes.", "Of these, the runs added for the analysis of the Fermi level (methods run: r²SCAN) used 13 vCPU-minutes.", "A calculation may also rest on runs that weren't added for it."]}}